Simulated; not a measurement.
{"formula": "Se", "space_group": "C2/c", "property": "effective masses", "method": {"name": "r²SCAN+rVV10 without spin–orbit coupling or phonons, as the bare bands' conductivity masses, averaged over each edge's carriers at 300 K", "program": "The DFT code and BoltzTraP2 26.3.1"}, "notes": ["A carrier's mass is the harmonic mean over directions.", "The distance to the next band is the least at one k-point, among the states within 0.1 eV of the edge.", "Coordinates of k are in the reciprocal axes of the conventional cell."], "caution": "Some of these results are doubtful; see the notes after them.", "structure": {"cell": {"a": 5.67, "b": 8.025, "c": 5.403, "beta": 110.03}, "sites": [["Se", "8f", 0.2139, 0.1413, 0.3297]], "relaxed_in": "r²SCAN+rVV10", "starting_structure": "a calculated one from the Alexandria database"}, "values": {"electron_mass_mₑ": 0.24, "electron_masses_by_direction_mₑ": {"at 12° from [101]": 0.17, "across that direction": 0.3}, "electron_density_of_states_mass_mₑ": 0.37, "effective_density_of_conduction_states_at_300_K_per_cm3": 5.6e+18, "conduction_bottom_at": "near k = (0.55, 0, −0.32)", "distance_to_the_next_conduction_band_eV": 0.69, "hole_mass_mₑ": 0.31, "hole_masses_by_direction_mₑ": {"at 12° from the normal to the ab plane": 0.17, "along b": 0.46, "at 12° from a": 0.66}, "hole_density_of_states_mass_mₑ": 0.97, "effective_density_of_valence_states_at_300_K_per_cm3": 2.4e+19, "valence_top_at": "zone-boundary point k = (0.5, 0.5, −0.5)", "distance_to_the_next_valence_band_eV": 0.84}, "measured": ["Measured on Se (trigonal, P3121): hole mass 1.4 m_e (density-of-states)."], "ground_state": {"method": "r²SCAN+rVV10", "program": "dft", "energy_above_hull_meV_per_atom": 74, "magnetic_order": "none"}, "notes_on_the_results": {"notes": ["The gap of these bands, 0.47 eV, is well under HSE06's with spin–orbit coupling, 0.97, so a light band's mass is probably too light.", "The remaining notes are on the crystal's structure and ground state.", "Another structure of this formula, a measured one (COD 9008579) in space group P3_221, lies 74 meV per atom below the crystal.", "In r²SCAN+rVV10, a gap as narrow as this crystal's is often half the real one, or less."], "on_the_method": {"known_error": "These bands' gap is far from HSE06's, which our tests don't cover, and a light band's mass can then be off by a factor of two or more."}}, "run_times": {"this_property": ["r²SCAN+rVV10 single point with band energies, 3 runs (4 atoms, 192 k-points): from 9 s (bands at 1 k-point) to 21 s (bands at 254 k-points) on 4 vCPUs (Intel Xeon), summing to 45 s.", "r²SCAN+rVV10 single point with band energies, 3 runs (4 atoms, 192 k-points): from 4 s (bands at 289 k-points) to 5 s (bands at 320 k-points) on 16 vCPUs (AMD EPYC), summing to 13 s.", "BoltzTraP2, band interpolation and Boltzmann transport (4 atoms, 2 bands, 657 irreducible k-points): 10 s on 4 vCPUs (Intel Xeon).", "Together these used 7.1 vCPU-minutes."]}}